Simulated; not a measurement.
{"formula": "Sc4Rh5In", "space_group": "P4/mmm", "property": "relaxed structure and formation energy", "method": {"name": "r²SCAN", "program": "dft", "known_error": "On alloys and other crystals with few anions or none in our tests, it missed measured formation enthalpies by 0.05 eV per atom and volumes by 1.5% on average. Its competing phases and elements may have used any of our builds. Put on one zero, their energies agreed within 0.13 meV per atom in nine of ten, but about one magnetic run in fifty ended in another state."}, "notes": ["A learned potential took the relaxation's first steps, and DFT finished it. No distortion of lower symmetry was looked for, except any that an order of spins or orbitals brings, so the crystal may be unstable against one.", "The hull is built from a list of measured and predicted phases of these elements, in the same method. Most of those were relaxed by a learned potential and then loosely by DFT, which in a few left the potential's cell as it was.", "In our tests the cohesive energies of 22 transition metals missed by 0.4 eV per atom on average, and a compound carries its elements' errors in proportion.", "The states at the Fermi level are averaged over about 0.1 eV.", "A label such as Sc1 counts that element's sites, in the structure's order.", "The formation energy is relative to hcp Sc (ferromagnetic in r²SCAN, unlike the real metal; the moments lower that metal by about 40 meV per Sc atom), fcc Rh and tetragonal In.", "Our list of phases has no other structure of this formula, so none was compared."], "values": {"formation_energy_eV_per_atom": -0.984, "energy_above_hull_meV_per_atom": 37, "cohesive_energy_eV_per_atom": 5.55, "band_gap_eV": 0.0, "states_at_fermi_level_per_eV_per_atom": 0.22, "unenhanced_sommerfeld_coefficient_mJ_per_K2_per_mol_of_atoms": 0.51, "density_g_per_cm3": 8.14, "volume_Å3_per_atom": 16.5, "magnetic_order": "none", "dimensions_of_bonding": 3, "is_polar": false, "nearest_neighbours_Å": {"Sc–Rh": 2.75, "Rh–In": 2.79}, "neighbours": {"Sc1": "8 Rh (4 at 2.77 and 4 at 2.78 Å) and 6 Sc (2 at 3.20 and 4 at 3.22 Å)", "Sc2": "8 Rh (4 at 2.75 and 4 at 2.80 Å), 1 In at 3.16 Å and 5 Sc (1 at 3.20 and 4 at 3.22 Å)", "Rh1": "8 Sc at 2.78 Å and 6 Rh (2 at 3.18 and 4 at 3.22 Å)", "Rh2": "8 Sc (4 at 2.77 and 4 at 2.80 Å) and 6 Rh (1 at 3.17, 1 at 3.18 and 4 at 3.22 Å)", "Rh3": "4 Sc at 2.75 Å, 4 In at 2.79 Å and 6 Rh (1 at 3.17 and 5 at 3.22 Å)", "In": "8 Rh at 2.79 Å, 2 Sc at 3.16 Å and 4 In at 3.22 Å"}, "lowest_mixture_of_other_formulas": [{"formula": "Sc3Rh4In", "space_group": "Im-3m", "share_of_atoms": 0.8, "formation_energy_eV_per_atom": -1.007, "structure_is_from": "our own calculations"}, {"formula": "ScRh", "space_group": "Pm-3m", "share_of_atoms": 0.2, "formation_energy_eV_per_atom": -1.075, "structure_is_from": "the Materials Project"}], "energy_above_that_mixture_meV_per_atom": 37}, "structure": {"cell": {"a": 3.22, "c": 15.916}, "sites": [["Sc", "2g", 0, 0, 0.1007], ["Sc", "2g", 0, 0, 0.3017], ["Rh", "1c", 0.5, 0.5, 0], ["Rh", "2h", 0.5, 0.5, 0.1997], ["Rh", "2h", 0.5, 0.5, 0.3988], ["In", "1b", 0, 0, 0.5]], "relaxed_in": "r²SCAN", "before_relaxation": {"source": "a calculated one from the Alexandria database", "space_group": "P4/mmm", "cell": {"a": 3.247, "c": 15.954}, "sites": [["Sc", "2g", 0, 0, 0.1006], ["Sc", "2g", 0, 0, 0.3014], ["Rh", "1c", 0.5, 0.5, 0], ["Rh", "2h", 0.5, 0.5, 0.1994], ["Rh", "2h", 0.5, 0.5, 0.3981], ["In", "1b", 0, 0, 0.5]]}}, "notes_on_the_results": {"notes": ["No lower state came from starting with parallel or opposed spins.", "It has no gap, as the valence and conduction bands overlap, by at least 0.22 eV."]}, "run_times": {"relaxation_and_ground_state": ["The learned potential PET-MAD, first guess at the structure, which DFT may not use (10 atoms): 13 s on 4 vCPUs (AMD EPYC).", "r²SCAN single point, 7 runs (10 atoms): from 11 s (256 k-points, light settings) to 20 s (256 k-points, spin-polarised, light settings) on 4 vCPUs (AMD EPYC), summing to 1.8 min.", "r²SCAN single point, 4 runs (20 atoms, 128 k-points, spin-polarised, light settings): 8 to 16 s each on 16 vCPUs (AMD EPYC), summing to 51 s.", "r²SCAN relaxation (10 atoms, 128 k-points, 5 steps): 17 s on 4 vCPUs (AMD EPYC).", "r²SCAN relaxation (10 atoms, 256 k-points, 5 steps): 8 s on 16 vCPUs (AMD EPYC).", "r²SCAN single point with band energies, 2 runs (10 atoms, 288 k-points): 8 s (bands at 145 k-points) and 14 s (bands at 430 k-points) on 16 vCPUs (AMD EPYC).", "r²SCAN single point with band energies, 2 runs (10 atoms, 288 k-points): 10 s (bands at 20 k-points) and 12 s (bands at 52 k-points) on 4 vCPUs (AMD EPYC).", "Together these used 32 vCPU-minutes."]}}